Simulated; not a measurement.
{"material": "amorphous Ga₀.₆Be₀.₄O₀.₇₉N₀.₃₄ on GaN", "family": "amorphous insulators on GaN and silicon carbide", "design": {"channel": "GaN", "host": "Ga", "guest": "Be", "share": 0.4, "nitrogen": 0.3}, "what": "one cell of amorphous Ga₀.₆Be₀.₄O₀.₇₉N₀.₃₄", "formula": "Be26Ga39N21O53", "method": "Quenched from the melt with the learned potential PET-MAD, which also gave the vibrations, and relaxed with its cell in r²SCAN (our DFT code). The gap with vibrations is from one snapshot, so its difference from the gap at rest is noisy. A gap is at Γ. It passes over one filled level for every 20 anions, and up to as many empty ones that are spread over fewer than ten atoms. The optical permittivity is from r²SCAN in VASP.", "check_against_measurements": {"summary": "Barriers for holes were compared with 18 photoemission values from three groups, mostly of simple oxides on GaN. A change of insulator within one group's values was 0.63 eV off, against 1.03 eV for predicting no change, but among the metal oxides alone it was hardly better than predicting no change. Barriers for electrons failed the same check (1.6 eV off, no better than no change), and oxynitrides, the interface's own dipole and the other properties are unchecked.", "properties": {"barrier for holes": {"bar": "missed, with an error in a change of 0.63 eV, where 0.5 was allowed and predicting no change gives 1.03", "least_change_taken_as_resolved": "0.65 eV"}}, "failed": {"barrier for electrons": "an error in a change of 1.63 eV, against a bar of 0.50 and 1.60 for predicting no change"}}, "known_limit": "Against 12 measured cases on GaN and SiC, ten of this method's conduction edges were within about 0.8 eV, as often high as low. MgO's was about 3 eV too low, and that of an oxide of Al and Ti 1.5 eV too high. So a change in the barrier for electrons between insulators was no better than predicting none.", "caveats": ["By our own rule, a cell is partly crystallised if its cations' strongest Bragg peak is over half a perfect crystal's. Glassy ones have 0.15 to 0.4 of it, and some lie between.", "The hybrid's gaps of these glasses can miss those of real films by about 2 eV either way. Silica's is 9.9 eV against a measured 8.9 (Afanas'ev and Stesmans, 2000), and MgO's barriers on GaN are 2.3 eV for holes and 0.1 for electrons, against a measured 1.2 and 2.8 (Supardan and colleagues, 2019)."], "quench_ps": 15.3, "partly_crystallised": false, "density_g_cm3": 4.136, "optical_permittivity_zz": 3.503, "gap_ev": {"r2scan": 2.626, "hse06": 3.624, "dielectric_dependent_pbe0": 4.675, "dielectric_dependent_pbe0_with_vibrations": 4.321}, "cations": {"Be": {"anions_around": 3.269, "median_bond_angstrom": 1.595}, "Ga": {"anions_around": 4.077, "median_bond_angstrom": 1.904}}, "largest_force_left_ev_angstrom": 0.038, "structure_from_learned_potential": {"lattice_angstrom": [[11.82, 0.0, 0.0], [0.0, 11.82, 0.0], [0.0, 0.0, 11.82]], "sites_fractional": [["O", 0.2902, 0.5597, 0.1922], ["N", 0.6497, 0.908, 0.895], ["Ga", 0.9049, 0.9996, 0.0304], ["Ga", 0.825, 0.406, 0.528], ["Be", 0.668, 0.5452, 0.8946], ["Ga", 0.633, 0.9258, 0.0546], ["N", 0.385, 0.1238, 0.294], ["Be", 0.468, 0.3385, 0.7014], ["Be", 0.3788, 0.5551, 0.0943], ["O", 0.1187, 0.3666, 0.026], ["O", 0.6857, 0.1385, 0.2585], ["O", 0.2035, 0.9382, 0.4666], ["O", 0.4904, 0.3123, 0.8275], ["Be", 0.1833, 0.633, 0.2107], ["O", 0.1547, 0.7636, 0.8508], ["Ga", 0.0586, 0.2296, 0.2851], ["O", 0.5408, 0.0231, 0.1351], ["O", 0.4958, 0.6139, 0.1472], ["Ga", 0.8541, 0.6121, 0.7265], ["Ga", 0.2784, 0.8548, 0.3472], ["Be", 0.7234, 0.0196, 0.2359], ["N", 0.2291, 0.1739, 0.6936], ["O", 0.6253, 0.7974, 0.1501], ["Ga", 0.4514, 0.0262, 0.3986], ["N", 0.3978, 0.0365, 0.5515], ["Be", 0.1274, 0.5628, 0.5704], ["N", 0.5535, 0.6864, 0.5999], ["O", 0.9267, 0.5442, 0.0566], ["N", 0.6586, 0.6671, 0.3559], ["Ga", 0.6394, 0.1738, 0.1027], ["Ga", 0.2567, 0.4625, 0.7005], ["N", 0.4085, 0.4593, 0.6468], ["Ga", 0.1982, 0.6631, 0.9698], ["O", 0.0392, 0.3034, 0.7665], ["Be", 0.9993, 0.373, 0.6561], ["O", 0.9794, 0.8601, 0.4078], ["O", 0.9926, 0.6807, 0.7543], ["Be", 0.3487, 0.2507, 0.3333], ["O", 0.1888, 0.7316, 0.3123], ["Be", 0.2902, 0.9403, 0.5737], ["Ga", 0.0879, 0.0063, 0.2091], ["O", 0.4112, 0.4274, 0.0535], ["O", 0.1828, 0.166, 0.8984], ["O", 0.0963, 0.3394, 0.3901], ["O", 0.1946, 0.6116, 0.6776], ["N", 0.7661, 0.7443, 0.7168], ["Ga", 0.7844, 0.8223, 0.8526], ["Be", 0.0126, 0.7577, 0.8554], ["O", 0.4787, 0.2451, 0.6128], ["Ga", 0.0419, 0.7223, 0.3645], ["Be", 0.1071, 0.6253, 0.7787], ["Be", 0.6719, 0.1818, 0.3797], ["O", 0.0854, 0.5317, 0.2439], ["Ga", 0.3326, 0.1825, 0.5779], ["N", 0.5289, 0.4726, 0.4026], ["Ga", 0.72, 0.9695, 0.4777], ["Ga", 0.8022, 0.6073, 0.3042], ["Be", 0.4136, 0.3329, 0.14], ["O", 0.1231, 0.6918, 0.0988], ["Be", 0.4375, 0.6837, 0.9109], ["O", 0.9254, 0.7641, 0.9524], ["O", 0.8428, 0.046, 0.5153], ["O", 0.6476, 0.4568, 0.9896], ["Ga", 0.0251, 0.444, 0.1284], ["Ga", 0.0226, 0.4792, 0.3773], ["O", 0.4783, 0.7834, 0.9938], ["O", 0.4912, 0.2311, 0.1224], ["N", 0.9754, 0.919, 0.1497], ["Ga", 0.6093, 0.8142, 0.3054], ["Ga", 0.4882, 0.893, 0.8747], ["Be", 0.1507, 0.0626, 0.669], ["Be", 0.6944, 0.4273, 0.1014], ["O", 0.4015, 0.7702, 0.8032], ["O", 0.1214, 0.5501, 0.888], ["Ga", 0.5003, 0.4338, 0.9294], ["Be", 0.8688, 0.4914, 0.9486], ["O", 0.2375, 0.955, 0.2332], ["Ga", 0.6144, 0.5919, 0.4904], ["O", 0.2666, 0.4848, 0.4128], ["Ga", 0.9035, 0.1446, 0.6137], ["Be", 0.1572, 0.4282, 0.9146], ["Ga", 0.7368, 0.0582, 0.8452], ["Ga", 0.5686, 0.5553, 0.2681], ["O", 0.9081, 0.4829, 0.6505], ["N", 0.4542, 0.8599, 0.3756], ["O", 0.0589, 0.6064, 0.4702], ["N", 0.959, 0.154, 0.9979], ["Ga", 0.5401, 0.0948, 0.609], ["Be", 0.2703, 0.0821, 0.2338], ["Be", 0.1681, 0.2594, 0.7897], ["Ga", 0.0487, 0.9871, 0.4675], ["O", 0.3306, 0.8116, 0.589], ["O", 0.7639, 0.998, 0.1112], ["O", 0.7335, 0.3072, 0.1365], ["Ga", 0.8806, 0.8683, 0.2726], ["Ga", 0.5376, 0.1601, 0.8649], ["O", 0.864, 0.9615, 0.8813], ["O", 0.3445, 0.3493, 0.2508], ["Be", 0.6614, 0.7754, 0.6416], ["O", 0.8799, 0.3612, 0.9455], ["Ga", 0.2647, 0.7998, 0.7348], ["N", 0.6713, 0.162, 0.9496], ["O", 0.8454, 0.1541, 0.7582], ["Ga", 0.292, 0.0854, 0.8152], ["Ga", 0.8719, 0.2649, 0.0729], ["O", 0.2227, 0.9544, 0.7069], ["O", 0.6231, 0.0997, 0.7337], ["N", 0.866, 0.4824, 0.386], ["N", 0.7348, 0.9165, 0.3279], ["O", 0.0325, 0.0843, 0.3463], ["Ga", 0.117, 0.2021, 0.0329], ["N", 0.1598, 0.1536, 0.1778], ["Ga", 0.4764, 0.8114, 0.5328], ["O", 0.6785, 0.4654, 0.5636], ["O", 0.1415, 0.4262, 0.5888], ["Ga", 0.3984, 0.4425, 0.4839], ["Be", 0.1976, 0.3751, 0.4659], ["N", 0.4273, 0.0409, 0.8692], ["N", 0.5335, 0.5754, 0.8551], ["O", 0.623, 0.8869, 0.5728], ["Be", 0.2909, 0.4668, 0.2804], ["Ga", 0.9642, 0.701, 0.0928], ["Ga", 0.9296, 0.2392, 0.856], ["N", 0.9458, 0.3196, 0.2073], ["O", 0.3409, 0.6182, 0.9771], ["O", 0.309, 0.286, 0.4607], ["O", 0.6035, 0.0888, 0.4568], ["O", 0.9298, 0.2921, 0.5706], ["O", 0.7105, 0.4992, 0.2107], ["O", 0.0404, 0.0585, 0.6053], ["N", 0.9141, 0.7085, 0.2505], ["Be", 0.5296, 0.7284, 0.0965], ["O", 0.2356, 0.3753, 0.8242], ["Ga", 0.8026, 0.3577, 0.2909], ["Be", 0.4647, 0.1171, 0.1808], ["Be", 0.6307, 0.3916, 0.4591], ["N", 0.7204, 0.3013, 0.416], ["Ga", 0.4952, 0.5874, 0.7065], ["O", 0.7939, 0.5574, 0.8648]]}, "structure_after_r2scan": {"lattice_angstrom": [[11.869, 0.081, 0.051], [0.081, 11.758, 0.014], [0.051, 0.014, 11.785]], "sites_fractional": [["O", 0.2909, 0.5637, 0.1931], ["N", 0.6505, 0.9072, 0.8934], ["Ga", 0.9043, 0.9993, 0.0296], ["Ga", 0.8245, 0.4053, 0.529], ["Be", 0.6684, 0.5447, 0.8954], ["Ga", 0.6331, 0.9262, 0.0529], ["N", 0.3829, 0.1236, 0.293], ["Be", 0.4668, 0.3391, 0.7015], ["Be", 0.3798, 0.558, 0.0952], ["O", 0.1193, 0.3654, 0.0266], ["O", 0.6799, 0.1367, 0.2575], ["O", 0.2049, 0.9386, 0.4673], ["O", 0.4898, 0.3133, 0.8275], ["Be", 0.1822, 0.6348, 0.2113], ["O", 0.1531, 0.764, 0.8507], ["Ga", 0.0609, 0.2299, 0.2849], ["O", 0.537, 0.0212, 0.1324], ["O", 0.4965, 0.6151, 0.1475], ["Ga", 0.8553, 0.6123, 0.7272], ["Ga", 0.2795, 0.8526, 0.3474], ["Be", 0.7217, 0.0186, 0.2347], ["N", 0.227, 0.1733, 0.6906], ["O", 0.6265, 0.7969, 0.1489], ["Ga", 0.4504, 0.0256, 0.3978], ["N", 0.398, 0.0343, 0.5521], ["Be", 0.1293, 0.563, 0.5696], ["N", 0.5541, 0.6865, 0.6009], ["O", 0.9283, 0.5461, 0.0575], ["N", 0.6582, 0.6665, 0.3557], ["Ga", 0.6394, 0.1754, 0.1013], ["Ga", 0.2559, 0.4614, 0.7009], ["N", 0.4078, 0.4609, 0.6477], ["Ga", 0.199, 0.6643, 0.971], ["O", 0.0387, 0.3032, 0.7663], ["Be", 0.9966, 0.371, 0.6569], ["O", 0.9796, 0.8614, 0.4086], ["O", 0.9929, 0.6789, 0.7568], ["Be", 0.3473, 0.2519, 0.3329], ["O", 0.1871, 0.7314, 0.3138], ["Be", 0.2906, 0.9399, 0.5735], ["Ga", 0.0877, 0.0044, 0.2085], ["O", 0.4105, 0.4296, 0.0535], ["O", 0.1817, 0.1631, 0.8961], ["O", 0.0998, 0.3396, 0.3897], ["O", 0.1948, 0.613, 0.6771], ["N", 0.7673, 0.7453, 0.7145], ["Ga", 0.7855, 0.8228, 0.851], ["Be", 0.0117, 0.7582, 0.8563], ["O", 0.4764, 0.2437, 0.6146], ["Ga", 0.0406, 0.7216, 0.3661], ["Be", 0.1092, 0.627, 0.7802], ["Be", 0.6692, 0.1809, 0.379], ["O", 0.0873, 0.531, 0.2446], ["Ga", 0.3328, 0.1828, 0.5772], ["N", 0.5297, 0.4726, 0.4032], ["Ga", 0.718, 0.9695, 0.4784], ["Ga", 0.8023, 0.6072, 0.3049], ["Be", 0.4119, 0.3346, 0.1396], ["O", 0.1223, 0.6936, 0.0997], ["Be", 0.4388, 0.6845, 0.9112], ["O", 0.9236, 0.7654, 0.9528], ["O", 0.8382, 0.0455, 0.5185], ["O", 0.6475, 0.4551, 0.9903], ["Ga", 0.0262, 0.445, 0.1294], ["Ga", 0.0222, 0.4789, 0.3781], ["O", 0.4802, 0.7839, 0.9929], ["O", 0.4916, 0.2331, 0.1234], ["N", 0.9749, 0.9182, 0.1497], ["Ga", 0.6096, 0.8143, 0.3046], ["Ga", 0.4898, 0.8928, 0.8733], ["Be", 0.1489, 0.0629, 0.6682], ["Be", 0.6958, 0.4255, 0.1015], ["O", 0.4016, 0.7693, 0.8023], ["O", 0.126, 0.5503, 0.8892], ["Ga", 0.5013, 0.4339, 0.93], ["Be", 0.8705, 0.4937, 0.9504], ["O", 0.2376, 0.9526, 0.2329], ["Ga", 0.614, 0.5908, 0.4907], ["O", 0.2672, 0.4881, 0.4138], ["Ga", 0.9017, 0.1435, 0.6136], ["Be", 0.1602, 0.4273, 0.9165], ["Ga", 0.7372, 0.0604, 0.8439], ["Ga", 0.5704, 0.5552, 0.2677], ["O", 0.9077, 0.4816, 0.6509], ["N", 0.455, 0.8586, 0.3746], ["O", 0.0563, 0.6056, 0.4723], ["N", 0.9598, 0.153, 0.998], ["Ga", 0.5388, 0.0917, 0.6097], ["Be", 0.2708, 0.0796, 0.2318], ["Be", 0.1668, 0.2583, 0.7882], ["Ga", 0.0505, 0.9865, 0.4673], ["O", 0.3309, 0.8101, 0.5879], ["O", 0.7629, 0.9978, 0.11], ["O", 0.7357, 0.3048, 0.1364], ["Ga", 0.8807, 0.869, 0.2749], ["Ga", 0.537, 0.1605, 0.8627], ["O", 0.8636, 0.9625, 0.8804], ["O", 0.3421, 0.351, 0.2501], ["Be", 0.6605, 0.7746, 0.6425], ["O", 0.881, 0.3627, 0.947], ["Ga", 0.2649, 0.7978, 0.7342], ["N", 0.6689, 0.1626, 0.9481], ["O", 0.8443, 0.1573, 0.7585], ["Ga", 0.2916, 0.0831, 0.8116], ["Ga", 0.8758, 0.2663, 0.0748], ["O", 0.2228, 0.9541, 0.7065], ["O", 0.6251, 0.1002, 0.7315], ["N", 0.8659, 0.4819, 0.3871], ["N", 0.734, 0.9163, 0.3284], ["O", 0.0323, 0.084, 0.3456], ["Ga", 0.1171, 0.2005, 0.0313], ["N", 0.1602, 0.151, 0.176], ["Ga", 0.4767, 0.8115, 0.5321], ["O", 0.6779, 0.4633, 0.564], ["O", 0.1446, 0.4263, 0.5883], ["Ga", 0.3987, 0.4447, 0.4845], ["Be", 0.1996, 0.3766, 0.4657], ["N", 0.4283, 0.0408, 0.8636], ["N", 0.5346, 0.5763, 0.856], ["O", 0.621, 0.8876, 0.5746], ["Be", 0.2899, 0.4698, 0.2812], ["Ga", 0.9644, 0.704, 0.0945], ["Ga", 0.9296, 0.2392, 0.8562], ["N", 0.9472, 0.3207, 0.2086], ["O", 0.3422, 0.6219, 0.978], ["O", 0.3109, 0.2873, 0.4602], ["O", 0.6009, 0.0887, 0.4562], ["O", 0.93, 0.2907, 0.5697], ["O", 0.7129, 0.4984, 0.2098], ["O", 0.0391, 0.0574, 0.6055], ["N", 0.9138, 0.7085, 0.253], ["Be", 0.5312, 0.7293, 0.0961], ["O", 0.2354, 0.372, 0.8238], ["Ga", 0.8033, 0.3577, 0.292], ["Be", 0.4647, 0.1177, 0.18], ["Be", 0.6303, 0.3895, 0.4601], ["N", 0.7203, 0.2993, 0.4153], ["Ga", 0.4932, 0.5885, 0.708], ["O", 0.7939, 0.5592, 0.8671]]}, "run_times": ["r²SCAN and HSE06 on the channel's crystal in our DFT code (4 atoms): 11 s on 16 vCPUs (Intel Xeon).", "melt, quench and vibrations of the glass with PET-MAD, 6 runs (139 atoms): 2,991 to 3,067 s each on 4 vCPUs (AMD EPYC).", "r²SCAN relaxation of the glass in our DFT code, 6 runs (139 atoms): 211 to 377 s each on 16 vCPUs (AMD EPYC, Intel Xeon).", "levels of the glass in our DFT code, once with HSE06 and twice with dielectric-dependent PBE0, 6 runs (139 atoms): 405 to 695 s each on 16 vCPUs (AMD EPYC, Intel Xeon).", "melt and quench of the insulator on the channel with PET-MAD, 10 runs (325 atoms): 793 to 2,318 s each on 16 vCPUs (AMD EPYC, Intel Xeon).", "r²SCAN relaxation of the stack in our DFT code, 10 runs (415 atoms): 409 to 897 s each on 16 vCPUs (AMD EPYC, Intel Xeon)."]}